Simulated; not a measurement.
{"formula": "CsCdBr3", "space_group": "P6_3/mmc", "property": "point defect", "of": {"defect": "Cs on Cd's site"}, "method": {"name": "HSE06 supercell at one k-point, with the atoms held where r²SCAN+rVV10 left them after a search in PBEsol, and corrected for its size", "program": "VASP 6.6.1, with our DFT code for the band gap and the permittivities, and pydefect 0.10.1 for the correction", "known_error": "This sort of defect wasn't checked systematically, but donors' levels deeper than 0.1 eV were 0.3 eV from measured ones on average, and anion vacancies' 0.5 eV; it binds localised holes less deeply than our study in r²SCAN, by up to 2 eV in the widest gaps."}, "notes": ["Charges from +1 to −1 were calculated, in a supercell of 50 atoms whose images lie 10.1 Å apart. There, at one mean-value k-point, away from Γ, VASP relaxed eleven defect structures with PBEsol, and then, with r²SCAN+rVV10, the best at each charge that the defect held. A relaxation stops, often at its first step in the second functional, once it is predicted to gain under 4 meV more in the first or 8 meV in the second, and that gain is counted. One that runs out of steps may have up to 50 meV left. The size correction (after Kumagai and Oba) uses a static permittivity of 6.8 to 10.9 by axis.", "Only the nearest neighbours are listed, so longer bonds may be left out.", "The remaining notes are on the crystal's structure and ground state.", "The gap of a halide in r²SCAN+rVV10 is typically 25 to 35% too narrow, by our tests."], "caution": "Some of these results are doubtful; see the notes after them.", "values": {"host_band_gap_eV": 4.12, "stable_charges": [0, -1], "further_charges_may_be_stable": true, "transition_levels": [{"charges": "0/-1", "above_valence_band_eV": 0.63, "below_conduction_band_eV": 3.49}]}, "structure": {"cell": {"a": 7.637, "c": 6.656}, "sites": [["Cs", "2c", "1/3", "2/3", 0.25], ["Cd", "2a", 0, 0, 0], ["Br", "6h", 0.8321, 0.6642, 0.25]], "relaxed_in": "r²SCAN+rVV10", "starting_structure": "a measured one from the Crystallography Open Database"}, "ground_state": {"method": "r²SCAN+rVV10", "program": "our DFT code", "energy_above_hull_meV_per_atom": 0, "magnetic_order": "none"}, "notes_on_the_results": {"notes": ["VASP then ran HSE06 on two of the defect's structures and on the perfect cell, with the atoms held. Those are the states that were stable in r²SCAN or might become so, and the hybrid hasn't tested any other charge. The valence-band top is the perfect cell's highest level, moved by r²SCAN's step from its k-point to the true top, and the gap of 4.1 eV is HSE06's by our DFT code.", "As the Fermi level rises through the gap, the defect's charge goes from 0 to −1. (0/−1) lies 0.63 eV above the valence-band top and 3.49 eV below the conduction-band bottom. No positive state was found to be stable in the gap (but no starting structure put a second hole into the first one's distortion).", "Counting from the valence-band top, the study from r²SCAN+rVV10's energies, in the same gap, has (0/−1) at 1.33 eV. That study's energy at a charge of 0 isn't plain r²SCAN's, whose self-interaction tends to spread a carrier. The trapped hole's energy is taken from its orbital, as calculated in the same structure without that carrier.", "At a charge of −1, it has 6 Br at 3.29 Å and 2 Cd at 3.56 Å, where Cd had 6 Br at 2.78 Å and 2 Cd at 3.33 Å. At a charge of 0, with one unpaired electron and 92% of the atoms' spin on two Br, it has 6 Br at 3.28 to 3.74 Å and 2 Cd at 3.59 to 3.80 Å, where Cd had 6 Br at 2.78 Å and 2 Cd at 3.33 Å, and lies 1.2 Å off the site, and one Br atom has moved 1.8 Å away from the defect's site, and two Br have formed a bond of 2.85 Å.", "With self-interaction taken out, the study in r²SCAN traps a hole 1.33 eV from the valence-band top, at a charge of 0. Methods can differ by half an eV or more on such a carrier, even on one structure.", "HSE06 often makes so wide a gap too narrow, by a few tenths of an eV or, in the widest, by over 2 eV, so levels may lie further from one edge or both than is given, and one just inside the true gap may be missed.", "The remaining notes are on the crystal's structure and ground state.", "The crystal's relaxation began in space group P6_3mc with 10 atoms in the primitive cell, and ended within 0.03 Å of the higher symmetry of space group P6_3/mmc."]}, "run_times": {"this_property": ["Our DFT code, r²SCAN single point, 2 runs (10 atoms): 8 s (36 k-points) and 14 s (150 k-points) on 4 vCPUs (AMD EPYC).", "Our DFT code, r²SCAN single point with band energies, 2 runs (10 atoms, 36 k-points): 10 s (bands at 8 k-points) and 17 s (bands at 40 k-points) on 4 vCPUs (AMD EPYC).", "Our DFT code, HSE06 single point with band energies (10 atoms, 3×3×3 k-mesh, bands at 1 k-point): 64 s on 16 vCPUs (Intel Xeon).", "Our DFT code, r²SCAN single point with band energies (10 atoms, 80 k-points, bands at 4 k-points): 14 s on 4 vCPUs (Intel Xeon 6975P-C).", "Our DFT code, r²SCAN DFPT Γ-point phonons, permittivity and Born charges with their ground state (10 atoms, 36 k-points, further k-points of its own for the field's response): 2.8 min on 4 vCPUs (Intel Xeon Platinum 8175M).", "pydefect, finite-size charge corrections, 16 runs: 2 to 4 s each on 4 vCPUs (AMD EPYC), summing to 42 s.", "Its runs, timed or not, include those on the perfect crystal, and the semilocal search for the defect's structures."]}}